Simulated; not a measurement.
{"formula": "MgPdPt", "space_group": "Pm", "property": "Bader charges", "method": {"name": "r²SCAN, with Bader's analysis of the density", "program": "our DFT code", "known_error": "In our tests on over 100 crystals, our DFT code's and VASP's mean charges of an element differed by 0.01 e in the median, and by about 0.3 e at most, in perchlorates, where our DFT code's match a calculation with all the electrons."}, "notes": ["Sites are numbered by element in the order of the structure's list, and are given only where an element's atoms differ by 0.05 e or more.", "A Bader charge is not an oxidation state: in a salt it's usually smaller, and in an alloy it also counts how the atoms share the space.", "Our own script averages the atoms' charges, and gives any maximum of the density on a bond between two like atoms of a non-metal or metalloid to those atoms.", "Electrons between the atoms, as in an electride, count as an atom's unless the density has a maximum there.", "The values leave out spin–orbit coupling."], "values": {"mean_charges_e": {"Mg": 1.61, "Pd": -0.69, "Pt": -0.92}, "charges_of_unlike_sites_e": {"Pd1": -0.48, "Pd2": -0.91, "Pt1": -0.5, "Pt2": -1.33}, "mean_basin_volumes_Å3": {"Mg": 5.2, "Pd": 19.4, "Pt": 21.2}}, "structure": {"cell": {"a": 4.661, "b": 2.904, "c": 6.847, "beta": 98.4}, "sites": [["Mg", "1a", 0, 0, 0], ["Mg", "1a", 0.4409, 0, 0.6534], ["Pd", "1b", 0.2186, 0.5, 0.3281], ["Pd", "1b", 0.9454, 0.5, 0.6661], ["Pt", "1a", 0.7192, 0, 0.3264], ["Pt", "1b", 0.4942, 0.5, 0.9861]], "relaxed_in": "r²SCAN", "starting_structure": "a calculated one from the Open Quantum Materials Database"}, "ground_state": {"method": "r²SCAN", "program": "our DFT code", "energy_above_hull_meV_per_atom": 36, "magnetic_order": "none"}, "run_times": {"this_property": ["Our DFT code, r²SCAN single point with Bader charges (6 atoms, 972 k-points): 46 s on 4 vCPUs (AMD EPYC)."]}}